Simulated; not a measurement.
{"formula": "LaAlO3", "space_group": "R-3c", "property": "relaxed structure and ground state", "method": {"name": "PBE", "program": "dft", "in_general": "The crystal is relaxed with density functional theory in a plane-wave PAW code, using PBE, a GGA functional, with spin. DFT starts from a learned potential's guess (PET-MAD or PET-OMat) where that lies near the starting structure, and from the starting structure too where the guess goes far. A few collinear magnetic orders are tried wherever a moment survives, and the relaxation keeps the starting symmetry unless such an order lowers it. All this is at 0 K, for perfectly ordered crystals, without zero-point energy, spin–orbit coupling, a Hubbard U or long-range dispersion forces."}, "structure": {"cell": {"a": 5.413, "c": 13.194}, "sites": [["La", "6a", 0, 0, 0.25], ["Al", "6b", 0, 0, 0], ["O", "18e", 0.4612, 0, 0.25]], "relaxed_in": "PBE", "starting_structure": "a measured one from the Crystallography Open Database", "before_relaxation": {"space_group": "R-3c", "cell": {"a": 5.36, "c": 13.086}, "sites": [["La", "6a", 0, 0, 0.25], ["Al", "6b", 0, 0, 0], ["O", "18e", 0.4719, 0, 0.25]]}}, "values": {"volume_Å3_per_atom": 11.16, "density_g_per_cm3": 6.37, "formation_energy_eV_per_atom": -3.271, "band_gap_eV": 4.02, "least_direct_gap_eV": 4.07, "magnetic_order": "none"}, "measured": ["Measured at an unlisted temperature: a = 5.360 Å and c = 13.086 Å (Journal of Physics: Condensed Matter 12, 349, 2000; COD 1521190). The relaxed volume is 2.8% larger. In the measured cell, the relaxed fractional coordinates put every atom within 0.06 Å of its measured place."], "notes_on_the_results": {"notes": ["Relaxed LaAlO₃: space group R-3c, 10 atoms in the primitive cell, 11.16 Å³ per atom, 6.37 g/cm³", "Neighbours: La has 12 O (3 at 2.50, 6 at 2.71 and 3 at 2.92 Å) [LaO₁₂ cuboctahedron]. Al has 6 O at 1.92 Å [AlO₆ octahedron]. O has 2 Al at 1.92 Å (167° apart) and 4 La (1 at 2.50, 2 at 2.71 and 1 at 2.92 Å). The shortest La–Al distance is 3.30 Å, La–La 3.82 Å and Al–Al 3.82 Å.", "Formation energy: −3.271 eV per atom, from double hcp La (space group P6_3/mmc), fcc Al (space group Fm-3m) and O₂ molecules.", "Magnetism: no moments survive from a start with parallel spins.", "Band gap (PBE): 4.02 eV, indirect, from the zone-boundary point k = (0, 0.5, 1) to Γ. The least direct gap is 4.07 eV, at Γ. Here k is in the reciprocal axes of the conventional cell."]}, "run_times": {"this_calculation": ["PBE single point, 2 runs (10 atoms): 3 s (108 k-points, spin-polarised) and 4 s (7×7×7 k-mesh) on 4 vCPUs (AMD EPYC).", "PBE relaxation (10 atoms, 108 k-points, 7 steps): 4 s on 4 vCPUs (AMD EPYC).", "PBE single point with band energies, 2 runs (10 atoms, 108 k-points): 3 s (bands at 16 k-points) and 4 s (bands at 66 k-points) on 4 vCPUs (AMD EPYC).", "Together these used 72 vCPU-seconds."]}}